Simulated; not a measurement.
{"step": "CH3N(CH2)NH2* → CH3N(CH)NH2* + H*", "face": "Co(0001)", "about": "Part of a network of reactions for the thermal atomic layer deposition of Co on itself. The slab was cut from the crystal at rev-vdW-DF2's lattice (a = 2.478, c = 4.003 Å), and is 6.0 Å thick, with its lowest 50% of atoms held. It's a magnet in rev-vdW-DF2, with up to 1.7 μB on an atom, and the learned potentials that proposed its structures take no spin. In rev-vdW-DF2's tests of this slab with Cl, CO and an adatom, a finer k-mesh than the energies' moved an energy of adsorption by up to 0.02 eV (1.2%), a wider cell (where the site was the same) by 0.01 eV (0.7%), and more held layers by 0.02 eV (0.9%), where the percentages are of those energies' mean size. r²SCAN+rVV10 makes the clean slab a stronger magnet than rev-vdW-DF2 does (1.80 μB an atom against 1.67), and can stand apart on it: counted from CH₄ and H₂, it puts a C atom 0.67 eV higher, against at most 0.13 on the pure metals without spin.", "method": "Plane-wave PAW DFT in our DFT code. rev-vdW-DF2 made the structures and vibrations, from starts that learned potentials proposed, and r²SCAN+rVV10, optB88-vdW and RPBE are single points on those structures. optB88-vdW is close kin to rev-vdW-DF2, so their agreement shows little, and RPBE has no dispersion, so it binds large fragments too weakly. A star marks what is adsorbed. Each fragment is alone in its cell on a clean face, where a film that grows is crowded and rough. Energies are electronic, with no zero-point energy unless they say so. The slab is Co64, with its lowest 32 atoms held, in a cell of 0.85 nm² by 22.5 Å, with a dipole correction. Its k-mesh is 2×2 shifted for structures and 3×3 shifted for energies, which are extrapolated from a Gaussian smearing of 0.2 eV. Each energy had a search for lower electronic states. rev-vdW-DF2's also tested for a magnet, and the other methods have spin only where it found one. Wavenumbers are with the slab held still, so by the reduced mass the stretch of a bond to one of its atoms is too low, by up to about half where that atom is much the lighter. Reactants and products are each at their lowest found, and apart, from runs that aren't among those timed here. Atoms count as bonded within 1.22 times the sum of their covalent radii plus 0.1 Å, and hollows of different stacking aren't told apart.", "search": "The learned potential PET-MAD began 18 scans and 40 guesses with the bonds half made, and refined the lowest, which it also tried at 24 other places. Another learned potential climbed from 32 copies of the lowest tops. DFT tried 2 of the lowest paths, and a lower one may exist. Moves between sites and conformers are taken to be faster than the step. One calculator jumped between all these structures, which is the likely cause of any warning on its trajectory's energy.", "known_errors": ["Against 15 barriers of small molecules on Ru, Rh, Ir and NiAl, derived from measurements (three are those of functionals that match molecular beams, one of them RPBE), the mean absolute error was 0.41 eV (46% of the mean size) in rev-vdW-DF2, 0.50 (55%) in r²SCAN+rVV10, 0.35 (39%) in optB88-vdW and 0.16 (18%) in RPBE. On average rev-vdW-DF2 put the 7 from the gas 0.56 eV (77%) too low, the 5 splittings on the surface 0.29 eV (31%) too low and the 3 recombinations 0.28 eV (22%) too high. In rev-vdW-DF2, 29 differences between them of over 0.2 eV (0.87 on average) were 58% off, and 86% had the right sign. So rev-vdW-DF2 missed our pass mark (0.2 eV and 25%, with differences under 50% off and 85% right in sign). RPBE met it. Trends between faces are barely tested. No measured case had a halogen, a precursor or a large ligand, or was on Mo or a silicide.", "A random 162 steps were searched again on PET-MAD alone, about three times as hard and from another seed. In rev-vdW-DF2 its top was over 0.1 eV lower (about 14% of a typical barrier) in 24, and that much higher in 11. Only 10 of the lower ones were converged saddles that lead to the products, and those were at most 0.5 eV lower.", "As a test of the program alone, VASP made r²SCAN+rVV10 single points on the same structures for 1099 steps of smaller fragments without spin. Its barriers differed from our DFT code's by a mean 0.004 eV (0.6% of their mean size), and by at most 0.03."], "outcome": "The top is a saddle that was converged on DFT's forces, with a negative curvature along its mode. DFT relaxations from its two sides gave the structures before and after it. Those could stop at 0.05 eV/Å, so either may be a shelf and no true minimum.", "top_above_the_reactants_eV": {"rev-vdW-DF2": 0.51, "r²SCAN+rVV10": 0.59, "optB88-vdW": 0.6, "RPBE": 0.61, "range": "0.10 eV, 17% of their mean size (0.09 eV without RPBE)"}, "reaction_energy_eV": {"rev-vdW-DF2": -0.12, "r²SCAN+rVV10": -0.09, "optB88-vdW": -0.04, "RPBE": -0.02, "range": "0.10 eV, of values near zero (0.08 eV without RPBE)", "signs": "too near zero to tell"}, "rates": {"about": "By transition-state theory, at kT/h over the highest in free energy of the top and the two sides, with no tunnelling, diffusion or count of equivalent paths. Where two fragments meet, a constant is per site, and is to be multiplied by both coverages. The adsorbate's atoms vibrate harmonically on a rigid slab, with imaginary modes and those under 50 cm⁻¹ raised to that, which understates the entropy of what is loosely bound.", "°C": [200, 300, 400], "forward": {"rev-vdW-DF2_zero_point_change_to_the_top_eV": -0.15, "rev-vdW-DF2_prefactor_over_the_top_at_300_°C_per_s": "1.0e+13", "log10_rate_constant_per_s": {"rev-vdW-DF2": [9.1, 9.9, 10.4], "r²SCAN+rVV10": [8.3, 9.2, 9.8], "optB88-vdW": [8.2, 9.1, 9.7], "RPBE": [8.1, 9.0, 9.7], "range": [1.0, 0.9, 0.7], "range_without_RPBE": [0.9, 0.8, 0.7]}}, "backward": {"rev-vdW-DF2_zero_point_change_to_the_top_eV": -0.02, "rev-vdW-DF2_prefactor_over_the_top_at_300_°C_per_s": "1.2e+13", "log10_rate_constant_per_s": {"rev-vdW-DF2": [6.5, 7.7, 8.5], "r²SCAN+rVV10": [6.0, 7.3, 8.2], "optB88-vdW": [6.4, 7.6, 8.5], "RPBE": [6.6, 7.8, 8.6], "range": [0.6, 0.5, 0.4], "range_without_RPBE": [0.5, 0.4, 0.3]}}}, "in_rev-vdW-DF2": {"apart": {"CH3N(CH2)NH2*": "C to 2 Co; N to 1 Co (×2)", "CH3N(CH)NH2*": "C to 3 Co; N to 1 Co (×2)", "H*": "H to 3 Co"}, "along_the_path": {"before": {"eV_against_the_top_on_the_structures_mesh": -0.52, "parting_C1–H3_Å": 1.11, "bonded": "C to 2 Co; N to 1 Co (×2)"}, "top": {"eV_against_the_top_on_the_structures_mesh": 0.0, "parting_C1–H3_Å": 1.63, "bonded": "C to 3 Co; H to 1 Co; N to 1 Co (×2)"}, "after": {"eV_against_the_top_on_the_structures_mesh": -0.54, "parting_C1–H3_Å": 2.75, "bonded": "C to 3 Co; H to 3 Co; N to 1 Co (×2)"}}, "at_the_top": {"bonds_to_the_slab_Å": {"C1–Co(s)": [1.88, 2.08, 2.15], "H3–Co(s)": [1.54], "N4–Co(s)": [2.03], "N9–Co(s)": [2.07]}, "own_bonds_Å": {"C1–N4": 1.45, "N4–C5": 1.47, "N4–N9": 1.45}, "bader_charge_e": -0.35, "bader_charges_e": {"C1": -0.07, "N4": -0.7, "C5": 0.31, "N9": -0.68}, "work_function_eV": {"clean": 5.21, "with_it": 3.45}, "d_band_centre_of_the_bonded_atoms_when_clean_eV": -1.39, "moment_of_the_cell_μB": {"clean": 106.89, "with_it": 105.3}, "largest_move_of_a_slab_atom_Å": 0.12, "wavenumbers_cm-1": "852i 108 122 165 223 260 281 323 394 456 466 552 600 761 817 932 1032 1055 1095 1174 1237 1263 1389 1424 1436 1548 1734 2850 2907 3004 3037 3216 3350", "structure_Å": "C1 0.00 0.00 1.48; H2 -0.81 0.34 2.16; H3 -0.28 -1.60 1.57; N4 1.29 0.34 2.04; C5 1.31 1.15 3.26; H6 0.63 2.00 3.12; H7 2.33 1.55 3.41; H8 1.00 0.56 4.14; N9 2.21 -0.78 2.06; H10 3.11 -0.44 2.43; H11 1.84 -1.53 2.68; Co(s) 1.22 0.98 0.11; Co(s) -1.27 0.95 0.02; Co(s) -0.09 -1.25 0.08; Co(s) 2.49 -1.24 0.06"}}, "run_times": ["a search for a fragment's poses with the learned potential PET-MAD (75 atoms): 440 s on 16 vCPUs (Intel Xeon).", "a search for a step's saddles with the learned potential PET-MAD (75 atoms): 744 s on 16 vCPUs (AMD EPYC).", "rev-vdW-DF2 search for a saddle and its ends in our DFT code, with the learned potential PET-MAD choosing the steps, 2 runs (75 atoms): 837 to 1,290 s each on 16 vCPUs (AMD EPYC, Intel Xeon).", "rev-vdW-DF2 relaxation of a slab in our DFT code (64 atoms): 82 s on 16 vCPUs (Intel Xeon).", "rev-vdW-DF2 single point on a slab in our DFT code, with a search for lower electronic states, 3 runs (64 to 75 atoms): 138 to 294 s each on 16 vCPUs (AMD EPYC, Intel Xeon).", "r²SCAN+rVV10 single point on a slab in our DFT code, with a search for lower electronic states, 2 runs (64 to 75 atoms): 241 to 538 s each on 16 vCPUs (AMD EPYC, Intel Xeon).", "optB88-vdW single point on a slab in our DFT code, with a search for lower electronic states, 2 runs (64 to 75 atoms): 277 to 435 s each on 16 vCPUs (Intel Xeon).", "RPBE single point on a slab in our DFT code, with a search for lower electronic states, 2 runs (64 to 75 atoms): 124 to 193 s each on 16 vCPUs (AMD EPYC).", "searches for saddles and their ends with a learned potential, and not DFT (75 atoms): 13 s on one shared H100.", "rev-vdW-DF2 force constants of an adsorbate by finite differences in our DFT code, 2 runs (75 atoms): 636 to 1,805 s each on 16 vCPUs (AMD EPYC, Intel Xeon)."]}